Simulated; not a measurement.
{"formula": "NiSiAsO", "space_group": "P4/nmm", "property": "orbital make-up of the electronic states", "method": {"name": "r²SCAN, with Löwdin's projections of the states", "program": "our DFT code", "known_error": "In our tests on 61 crystals, our DFT code and VASP agreed within 0.05 eV on a centre and 1 point on a share nine times in ten, but another choice of orbitals often changes a share by 10 to 60% of itself, and typically moves a centre by 0.1 eV, or by 0.3 for an early metal's d and 0.7 for a metal's p."}, "notes": ["Our DFT code projects the states on free atoms' orbitals, made orthogonal by Löwdin's method, and our own script averages over energy, so counts and shares are approximate.", "A shell's centre is the mean energy of the middle 80% of its filled states, over all its element's atoms, and its marks are the means around their 10% and 90% points. Its count includes its share of the bonds, so a formally empty shell has one too.", "Energies are from the Fermi level, and states are counted down to −12 eV, or −17 for As 4s. A shell may have gaps between its marks, so its centre is a mean and needn't be a level. Weight in a distant band can pull a mark far out, and the centre too.", "Densities of states are of both spins, and are converged to about 5%, except beside narrow peaks and in dips. Those at the Fermi level are averaged over about 0.1 eV, so beside a steep edge they take in its tail.", "The rest of the states lies in shells that aren't named, such as most elements' outer s, or in no orbital, as between the atoms. Most metals' empty p shells aren't projected on, so their neighbours' counts and shares take in part of that weight."], "caution": "Some of these results are doubtful; see the notes after them.", "structure": {"origin_choice": 2, "cell": {"a": 3.392, "c": 9.514}, "sites": [["Ni", "2a", 0.75, 0.25, 0], ["Si", "2c", 0.25, 0.25, 0.3964], ["As", "2c", 0.25, 0.25, 0.8298], ["O", "2b", 0.75, 0.25, 0.5]], "relaxed_in": "r²SCAN", "starting_structure": "a calculated one from the Open Quantum Materials Database"}, "values": {"filled_shells": {"Ni 3d": {"electrons_per_atom": 8.8, "centre_eV": -2.61, "lower_mark_eV": -4.5, "upper_mark_eV": -1.2}, "Si 3p": {"electrons_per_atom": 1.3, "centre_eV": -5.43, "lower_mark_eV": -9.9, "upper_mark_eV": -1.4}, "As 4s": {"electrons_per_atom": 1.8, "centre_eV": -11.24, "lower_mark_eV": -12.7, "upper_mark_eV": -4.7}, "As 4p": {"electrons_per_atom": 3.5, "centre_eV": -3.74, "lower_mark_eV": -6.0, "upper_mark_eV": -0.8}, "O 2p": {"electrons_per_atom": 4.7, "centre_eV": -7.56, "lower_mark_eV": -10.7, "upper_mark_eV": -4.2}}, "states_at_the_fermi_level_per_eV_per_atom": 0.49, "mean_states_per_eV_per_atom_in_ranges_from_the_fermi_level": {"−1.5 to 0 eV": 0.41, "−0.3 to 0 eV": 0.42, "0 to 0.3 eV": 0.52, "0 to 1.5 eV": 0.36}, "shares_at_the_fermi_level_percent": {"Ni 3d": 48, "As 4p": 34, "Si 3p": 6, "O 2p": 2, "As 4s": 1, "the rest": 9}, "states_at_the_fermi_level_per_eV_per_atom_of_its_element": {"Ni 3d": 0.95, "Si 3p": 0.13, "As 4s": 0.012, "As 4p": 0.68, "O 2p": 0.048}}, "ground_state": {"method": "r²SCAN", "program": "our DFT code", "energy_above_hull_meV_per_atom": 782, "magnetic_order": "none"}, "notes_on_the_results": {"notes": ["What a shell has below the lowest energy that is counted, as in the 2s bands of N, O and F, is left out, so its count can be short. That limit may run through a band here, so the marks and centres of O 2p may depend on it.", "Within 1.5 eV of the Fermi level the density of states, per eV and atom and averaged over about 0.1 eV, is highest (0.87) at the lower end of that range. Within 1.5 eV of the Fermi level it is lowest (0.19) at the upper end of that range."]}, "run_times": {"this_property": ["Our DFT code, r²SCAN single point with density of states (8 atoms, 484 k-points, 2,527-point k-mesh for the density of states): 42 s on 4 vCPUs (Intel Xeon)."]}}